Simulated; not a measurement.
{"formula": "Y3Pd5Ga6", "space_group": "Pmmn", "property": "orbital make-up of the electronic states", "method": {"name": "r²SCAN, with Löwdin's projections of the states", "program": "our DFT code", "known_error": "In our tests on 61 crystals, our DFT code and VASP agreed within 0.05 eV on a centre and 1 point on a share nine times in ten, but another choice of orbitals often changes a share by 10 to 60% of itself, and typically moves a centre by 0.1 eV, or by 0.3 for an early metal's d and 0.7 for a metal's p."}, "notes": ["Our DFT code projects the states on free atoms' orbitals, made orthogonal by Löwdin's method, and our own script averages over energy, so counts and shares are approximate.", "A shell's centre is the mean energy of the middle 80% of its filled states, over all its element's atoms, and its marks are the means around their 10% and 90% points. Its count includes its share of the bonds, so a formally empty shell has one too.", "Energies are from the Fermi level, and states are counted down to −12 eV, or −17 for Y 4d, Ga 4s and Ga 4p. A shell may have gaps between its marks, so its centre is a mean and needn't be a level. Weight in a distant band can pull a mark far out, and the centre too.", "Densities of states are of both spins, and are converged to about 5%, except beside narrow peaks and in dips. Those at the Fermi level are averaged over about 0.1 eV, so beside a steep edge they take in its tail.", "The rest of the states lies in shells that aren't named, such as most elements' outer s, or in no orbital, as between the atoms. Most metals' empty p shells aren't projected on, so their neighbours' counts and shares take in part of that weight.", "The d shell of Y is wide enough to take in part of the neighbours' states, so its weight in the filled states and at the Fermi level can be too high."], "structure": {"origin_choice": 2, "cell": {"a": 4.278, "b": 12.707, "c": 9.231}, "sites": [["Y", "2a", 0.25, 0.25, 0.2461], ["Y", "4e", 0.25, 0.552, 0.2522], ["Pd", "2a", 0.25, 0.25, 0.7097], ["Pd", "4e", 0.25, 0.1336, 0.9677], ["Pd", "4e", 0.25, 0.5922, 0.6316], ["Ga", "2b", 0.25, 0.75, 0.0782], ["Ga", "2b", 0.25, 0.75, 0.4608], ["Ga", "4e", 0.25, 0.0988, 0.5195], ["Ga", "4e", 0.25, 0.5719, 0.9079]], "relaxed_in": "r²SCAN", "starting_structure": "a calculated one from the Alexandria database"}, "values": {"filled_shells": {"Y 4d": {"electrons_per_atom": 2.0, "centre_eV": -2.67, "lower_mark_eV": -6.9, "upper_mark_eV": -0.3}, "Pd 4d": {"electrons_per_atom": 9.2, "centre_eV": -3.57, "lower_mark_eV": -4.9, "upper_mark_eV": -2.1}, "Ga 4s": {"electrons_per_atom": 1.1, "centre_eV": -6.8, "lower_mark_eV": -9.0, "upper_mark_eV": -1.9}, "Ga 4p": {"electrons_per_atom": 2.2, "centre_eV": -3.05, "lower_mark_eV": -6.8, "upper_mark_eV": -0.5}}, "states_at_the_fermi_level_per_eV_per_atom": 0.46, "mean_states_per_eV_per_atom_in_ranges_from_the_fermi_level": {"−1.5 to 0 eV": 0.48, "−0.3 to 0 eV": 0.45, "0 to 0.3 eV": 0.44, "0 to 1.5 eV": 0.43}, "shares_at_the_fermi_level_percent": {"Ga 4p": 42, "Y 4d": 31, "Pd 4d": 15, "Ga 4s": 4, "the rest": 8}, "states_at_the_fermi_level_per_eV_per_atom_of_its_element": {"Y 4d": 0.67, "Pd 4d": 0.2, "Ga 4s": 0.04, "Ga 4p": 0.45}}, "ground_state": {"method": "r²SCAN", "program": "our DFT code", "energy_above_hull_meV_per_atom": 8, "magnetic_order": "none"}, "notes_on_the_results": {"notes": ["Within 1.5 eV of the Fermi level the density of states, per eV and atom and averaged over about 0.1 eV, is highest (0.54) at −0.50 eV. Within 1.5 eV of the Fermi level it is lowest (0.35) at +0.35 eV."]}, "run_times": {"this_property": ["Our DFT code, r²SCAN single point with density of states (28 atoms, 96 k-points, 630-point k-mesh for the density of states): 4.5 min on 16 vCPUs (Intel Xeon)."]}}